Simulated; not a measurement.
{"formula": "Co8Au", "space_group": "I4/mmm", "property": "relaxed structure and formation energy", "method": {"name": "r²SCAN", "program": "dft", "known_error": "On magnetic metals in our tests, it missed measured formation enthalpies by 0.08 eV per atom and volumes by 2% on average. Its competing phases and elements may have used any of our builds. Put on one zero, their energies agreed within 0.13 meV per atom in nine of ten, but about one magnetic run in fifty ended in another state."}, "notes": ["A learned potential took the relaxation's first steps, and DFT finished it. No distortion of lower symmetry was looked for, except any that an order of spins or orbitals brings, so the crystal may be unstable against one.", "The values with spin–orbit coupling rest on a further run, with no atom moved and the spins started along c. All the others leave it out.", "The hull is built from a list of measured and predicted phases of these elements, in the same method. Most of those were relaxed by a learned potential and then loosely by DFT, which in a few left the potential's cell as it was.", "In our tests the cohesive energies of 22 transition metals missed by 0.4 eV per atom on average, and a compound carries its elements' errors in proportion.", "The states at the Fermi level are averaged over about 0.1 eV.", "A label such as Co1 counts that element's sites, in the structure's order.", "The formation energy is relative to ferromagnetic fcc Co (lower in r²SCAN than its usual form) and fcc Au.", "Our list of phases has no other structure of this formula, so none was compared.", "r²SCAN puts the magnetic metals Cr, Fe and Co too low in energy beside many of their compounds, so one that has been made can seem unstable, most of all where that element is among its competing phases. In our tests, the formation energies of CoSb, Co₂P, Zr₂Co, HfCo₂, FeGe, FeSi and Cr₃Si lay about 0.1 to 0.2 eV per atom above measured ones, but those of Pt's alloys with Cr or Fe (CrPt₃, FePt, FePt₃ and Fe₃Pt) lay about as far below.", "r²SCAN can give a metal moments that are too large, or that the real one lacks, and can choose the wrong order."], "structure": {"cell": {"a": 7.639, "c": 3.572}, "sites": [["Co", "8h", 0.3229, 0.3229, 0], ["Co", "8i", 0.3415, 0, 0], ["Au", "2a", 0, 0, 0]], "relaxed_in": "r²SCAN", "before_relaxation": {"source": "a calculated one from the Alexandria database", "space_group": "I4/mmm", "cell": {"a": 7.663, "c": 3.595}, "sites": [["Co", "8h", 0.322, 0.322, 0], ["Co", "8i", 0.3431, 0, 0], ["Au", "2a", 0, 0, 0]]}}, "values": {"formation_energy_eV_per_atom": 0.091, "energy_above_hull_meV_per_atom": 91, "cohesive_energy_eV_per_atom": 4.49, "band_gap_eV": 0.0, "states_at_fermi_level_per_eV_per_atom": 0.64, "unenhanced_sommerfeld_coefficient_mJ_per_K2_per_mol_of_atoms": 1.52, "density_g_per_cm3": 10.65, "volume_Å3_per_atom": 11.58, "magnetic_order": "ferromagnetic", "kind_of_order_is_decided_in_this_method": true, "net_moment_μB_per_formula_unit": 14.85, "formation_energy_with_spin_orbit_eV_per_atom": 0.082, "band_gap_with_spin_orbit_eV": 0.0, "states_at_fermi_level_with_spin_orbit_per_eV_per_atom": 0.63, "dimensions_of_bonding": 3, "is_polar": false, "nearest_neighbours_Å": {"Co–Co": 2.38, "Co–Au": 2.61}, "neighbours": {"Co1": "10 Co at 2.38 to 2.71 Å and 2 Au at 2.62 Å [cuboctahedron]", "Co2": "11 Co (1 at 2.42, 6 at 2.47 and 4 at 2.57 Å) and 1 Au at 2.61 Å [cuboctahedron]", "Au": "12 Co (4 at 2.61 and 8 at 2.62 Å) [cuboctahedron]"}, "shortest_distances_of_other_pairs_Å": {"Au–Au": 3.57}, "lowest_mixture_of_other_formulas": [{"formula": "Co", "share_of_atoms": 0.889}, {"formula": "Au", "share_of_atoms": 0.111}], "energy_above_that_mixture_meV_per_atom": 91}, "run_times": {"relaxation_and_ground_state": ["The learned potential PET-OMat, first guess at the structure, which DFT may not use (9 atoms): 11 s on 4 vCPUs (AMD EPYC).", "r²SCAN single point, 16 runs: from 5 s (9 atoms, 81 k-points, spin-polarised) to 4.2 min (9 atoms, 375 k-points, spin-polarised, light settings) on 4 vCPUs, summing to 17 min.", "r²SCAN single point, 2 runs (spin-polarised, light settings): 7 s (9 atoms, 375 k-points) and 18 s (18 atoms, 324 k-points) on 16 vCPUs (Intel Xeon).", "r²SCAN relaxation, 5 runs (spin-polarised): from 29 s (9 atoms, 375 k-points, 6 steps) to 3.2 min (36 atoms, 96 k-points, 8 steps) on 4 vCPUs (Intel Xeon), summing to 9.1 min.", "r²SCAN relaxation (18 atoms, 180 k-points, spin-polarised, 7 steps): 14 s on 16 vCPUs (AMD EPYC 9R45).", "r²SCAN single point with band energies (9 atoms, 1,029 k-points, bands at 229 k-points, spin-polarised): 39 s on 4 vCPUs (AMD EPYC 9R45).", "r²SCAN single point with density of states (9 atoms, 192 k-points, 1,536-point k-mesh for the density of states, spin-polarised): 35 s on 4 vCPUs (Intel Xeon 6975P-C).", "r²SCAN+SOC single point with density of states (9 atoms, 192 k-points, 1,536-point k-mesh for the density of states): 4 s on one H100 GPU.", "Together these used 2.0 vCPU-hours and 4 s of an H100."]}}